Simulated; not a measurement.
{"formula": "CuScS2", "space_group": "C2/m", "property": "spin–orbit splittings at the band edges", "method": {"name": "r²SCAN with spin–orbit coupling", "program": "dft", "known_error": "In our tests on 11 semiconductors with no atom heavier than tellurium, r²SCAN's split-off energies were typically 5% under the measured ones (in Carrier and Wei, arXiv:cond-mat/0403409), while its gaps are usually too narrow, and its spin splittings have had only one test against measurement (Sakano et al., arXiv:1205.3005)."}, "notes": ["The bands, and so the gap, were made self-consistent with spin–orbit coupling, with no atom moved.", "The crystal has an inversion, which with time reversal keeps every level twofold, so no band's spins are split.", "The remaining notes are on the crystal's structure and ground state.", "r²SCAN puts Cu's and Ag's filled d levels too high, so such a compound's gap is typically 0.6 to 1.1 eV too narrow, and can close."], "values": {"r²SCAN_gap_without_the_coupling_eV": 1.21, "r²SCAN_gap_with_the_coupling_eV": 1.2, "valence_top_at": "Γ", "conduction_bottom_at": "Γ", "valence_spin_splitting_meV": 0, "valence_spin_splitting_coefficient_α_eV_Å": 0, "conduction_spin_splitting_meV": 0, "conduction_spin_splitting_coefficient_α_eV_Å": 0}, "measured": ["Measured on ScCuS2 (P3m1): band gap 2.05 eV (powder, diffuse reflection spectroscopy)."], "structure": {"cell": {"a": 13.703, "b": 3.73, "c": 6.441, "beta": 118.02}, "sites": [["Cu", "4i", 0.0573, 0, 0.3806], ["Sc", "4i", 0.2522, 0, 0.2557], ["S", "4i", 0.1316, 0, 0.7979], ["S", "4i", 0.3713, 0, 0.7061]], "relaxed_in": "r²SCAN", "starting_structure": "a guess, made by putting other elements into another crystal's structure, and relaxing or resizing it with learned potentials"}, "ground_state": {"method": "r²SCAN", "program": "dft", "energy_above_hull_meV_per_atom": 0, "magnetic_order": "none"}, "notes_on_the_results": {"notes": ["Without the coupling, the valence edge at Γ has three levels within 78 meV. With it, the second pair of levels there lies 43 meV lower than the first, and the third 82 meV lower. The closest fit to one threefold level has a split-off energy of 19 meV. That doesn't count as a value, since unrelated levels can fit so small an energy by chance.", "Without the coupling, the conduction edge isn't a threefold level that lies clear of the other bands, so it gets no split-off energy."]}, "run_times": {"this_property": ["r²SCAN+SOC single point with band energies (8 atoms, 60 k-points, with a search for the band edges over many further k-points): 15 s on 16 vCPUs (AMD EPYC)."]}}